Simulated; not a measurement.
{"material": "amorphous Sn₆₇Zn₃₃ oxide", "family": "amorphous oxide semiconductors", "design": {"base": "Sn", "second": "Zn", "second_percent": 33, "third": null, "third_percent": 0, "fourth": null, "fourth_percent": 0}, "nominal_atomic_percent": {"O": 62.55, "Sn": 25.09, "Zn": 12.36}, "method": "The learned potential PET-MAD-S 1.6 cooled 6 melts of about 100 atoms (starting temperature 3300 to 3600 K) at 72 to 230 K/ps, with its pressure corrected to DFT's, to 45% of their starting temperature, and then to 300 K in a few ps. r²SCAN+rVV10 then relaxed each glass's atoms and volume at 0 K. Springs kept the hot anions from pairing. So fast a quench leaves more disorder than a real glass has, and the composition may really crystallise or unmix. VASP then calculated the cells in r²SCAN+rVV10 at one k-point, without spin. A cell counts as relaxed if no force is over 0.15 eV/Å. A learned potential proposes how the ions follow a strain or a field, and directions in which it slides are pinned. That can leave one cell's modulus a fifth too high. The moduli are Voigt's averages, an upper bound. Neighbours are counted within 1.32 times the cation's usual distance to its three nearest anions, and their means are over the cations. The mean bond length averages each kind of bond's median. The formation energy is from the elements' crystals and molecules, whose runs had their own cutoff and k-meshes, with no correction. The electrons' responses are plain r²SCAN's. ε∞ is from our DFT code, by perturbation theory on a 3×3×3 mesh, with the cells as VASP had relaxed them. The ions' part of κ is VASP's, with Born charges from a finite field at one k-point. The spectrum is VASP's, of independent electrons on a 3×3×3 mesh, with the empty bands raised by HSE06's shift. Tauc's line is fitted where α is 30,000 to 200,000 per cm, and no gap is given where it ends well below the cells' lowest transitions. The index is at 633 nm, from our DFT code's ε∞, with that spectrum's dispersion.", "check_against_measurements": {"summary": "Against measurements on dense films and bulk glasses of oxides and oxynitrides, this method's mean error, and its root-mean-square error in a change, were: density 1% low and 5% (45 cases); Young's modulus 18% low and 21% (29 cases); index 1% high and 3% (34 cases); dielectric constant κ 3% low and 37% (76 cases); Tauc gap 13% low and 23% (31 cases, and 1 with no value). Over amorphous materials of all sorts, they were 1% high and 2% for 50 bond lengths, and 1% high and 13% for 53 coordination numbers. No formation energy or thermal conductivity was compared. Those cases had ε∞ from VASP's finite field at one k-point, so the index and κ with our DFT code's ε∞ haven't been compared with measurements.", "properties": {"density": {"bar": "met", "least_change_taken_as_resolved": "12%"}, "Young's modulus": {"bar": "missed, with an error in a change of 21% (23% among films), against a bar of 11% and 64% for predicting no change", "least_change_taken_as_resolved": "26%"}, "refractive index": {"bar": "missed, with an error in a change of 4.1% among films, against a bar of 3.5% and 19% for predicting no change", "least_change_taken_as_resolved": "7%"}, "dielectric constant κ": {"bar": "missed, with an error in a change of 37% (45% among films), against a bar of 15% and 90% for predicting no change", "least_change_taken_as_resolved": "57%"}, "mean bond length": {"bar": "missed, with an error in a change of 2.7% among films, against a bar of 2% and 22% for predicting no change", "least_change_taken_as_resolved": "4%"}, "mean coordination number": {"bar": "missed, with an error in a change of 13% (15% among films), against a bar of 10% and 69% for predicting no change", "least_change_taken_as_resolved": "17%"}}}, "density_g_per_cm3": {"mean": 6.313, "standard_error": 0.052, "cells": 6}, "youngs_modulus_gpa": {"mean": 118.004, "standard_error": 6.07, "cells": 6}, "refractive_index": {"mean": 2.136, "standard_error": 0.009, "cells": 4}, "static_dielectric_constant": {"mean": 14.44, "standard_error": 0.663, "cells": 4}, "mean_coordination": {"mean": 5.335, "standard_error": 0.061, "cells": 6}, "mean_bond_length_angstrom": {"mean": 2.045, "standard_error": 0.004, "cells": 6}, "formation_energy_ev_per_atom": {"mean": -1.704, "standard_error": 0.01, "cells": 6}, "reuss_lower_bound_on_youngs_modulus_gpa": 109.524, "neighbours": {"O": {"Sn": {"number": 2.286, "median_distance_angstrom": 2.058}, "Zn": {"number": 0.909, "median_distance_angstrom": 2.013}}, "Sn": {"O": {"number": 5.7, "median_distance_angstrom": 2.058}}, "Zn": {"O": {"number": 4.595, "median_distance_angstrom": 2.013}}}, "notes_on_the_results": {"remarks": ["2 of the 6 melts showed Bragg peaks at first, and ended amorphous only when cooled again, faster.", "HSE06's highest filled and lowest empty levels at Γ, which may be a defect's, lie 2.16, 2.24, 1.80, 2.31 eV apart in the cells. It puts the six levels on each side of the gap 1.17 eV further apart, on average, than r²SCAN does.", "No Tauc gap is given, since the fitted line ends below the cells' lowest transitions.", "The cells' own indices are 2.126, 2.155, 2.144, 2.117, and those cells' mean density is 6.334 g/cm³."]}, "run_times": ["melt and quench on the learned potential PET-MAD-S 1.6, 6 runs (99 to 101 atoms): 2,217 to 5,783 s each on 16 vCPUs (AMD EPYC, Intel Xeon).", "r²SCAN response to a field in our DFT code, 4 runs (99 to 101 atoms): 28 to 35 s each on one H100."]}